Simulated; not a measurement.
{"formula": "LaI2Br", "space_group": "Cmcm", "property": "orbital make-up of the electronic states", "method": {"name": "r²SCAN+rVV10, with Löwdin's projections of the states", "program": "our DFT code", "known_error": "In our tests on 61 crystals, our DFT code and VASP agreed within 0.05 eV on a centre and 1 point on a share nine times in ten, but another choice of orbitals often changes a share by 10 to 60% of itself, and typically moves a centre by 0.1 eV, or by 0.3 for an early metal's d and 0.7 for a metal's p."}, "notes": ["Our DFT code projects the states on free atoms' orbitals, made orthogonal by Löwdin's method, and our own script averages over energy, so counts and shares are approximate.", "A shell's centre is the mean energy of the middle 80% of its filled states, over all its element's atoms, and its marks are the means around their 10% and 90% points. Its count includes its share of the bonds, so a formally empty shell has one too.", "Energies are from the valence-band top, and states are counted down to −12 eV, or −17 for La 5d, I 5p and Br 4p. A shell may have gaps between its marks, so its centre is a mean and needn't be a level. Weight in a distant band can pull a mark far out, and the centre too.", "The shares of the highest filled and the lowest empty state are means over any states that are degenerate with them. Those within 0.3 eV can differ, since a flatter band nearby can outweigh that state.", "The rest of the states lies in shells that aren't named, such as most elements' outer s, or in no orbital, as between the atoms. Most metals' empty p shells aren't projected on, so their neighbours' counts and shares take in part of that weight.", "The d shell of La is wide enough to take in part of the neighbours' states, so its weight in the filled states can be too high.", "The f shell of La is empty in the free atom, so its count is mixed in from other states, and its weight in the filled states depends much on the projection.", "r²SCAN puts the empty f levels of La too low, so their share of the lowest empty states can be too high.", "These states are calculated without spin–orbit coupling, which would split Br 4p and I 5p.", "The remaining notes are on the crystal's structure and ground state.", "The gap of a halide in r²SCAN+rVV10 is typically 25 to 35% too narrow, by our tests.", "With spin–orbit coupling a gap in r²SCAN+rVV10 is usually too narrow, so it needn't be nearer the real one than the gap without."], "values": {"filled_shells": {"La 5d": {"electrons_per_atom": 1.7, "centre_eV": null, "lower_mark_eV": null, "upper_mark_eV": -0.9}, "La 4f": {"electrons_per_atom": 0.2, "centre_eV": -1.41, "lower_mark_eV": -2.8, "upper_mark_eV": -0.5}, "I 5p": {"electrons_per_atom": 5.3, "centre_eV": -1.65, "lower_mark_eV": -3.1, "upper_mark_eV": -0.6}, "Br 4p": {"electrons_per_atom": 5.4, "centre_eV": -2.19, "lower_mark_eV": -3.2, "upper_mark_eV": -1.0}}, "shares_within_0.3_eV_of_the_valence_band_top_percent": {"I 5p": 80, "Br 4p": 14, "La 5d": 2, "La 4f": 2, "the rest": 1}, "shares_within_0.3_eV_of_the_conduction_band_bottom_percent": {"La 4f": 58, "La 5d": 33, "I 5p": 3, "Br 4p": 1, "the rest": 4}, "shares_of_the_highest_filled_state_percent": {"I 5p": 76, "Br 4p": 22, "La 4f": 1, "the rest": 1}, "shares_of_the_lowest_empty_state_percent": {"La 5d": 65, "La 4f": 20, "I 5p": 5, "Br 4p": 3, "the rest": 6}}, "structure": {"cell": {"a": 4.335, "b": 13.704, "c": 9.965}, "sites": [["La", "4c", 0, 0.2399, 0.25], ["I", "8f", 0, 0.1387, 0.5634], ["Br", "4c", 0, 0.5925, 0.25]], "relaxed_in": "r²SCAN+rVV10", "starting_structure": "a calculated one, made by putting other elements into a structure from the Materials Project or the Crystallography Open Database and relaxing it with the learned potential PET-OMat"}, "ground_state": {"method": "r²SCAN+rVV10", "program": "our DFT code", "energy_above_hull_meV_per_atom": 8, "magnetic_order": "none"}, "notes_on_the_results": {"notes": ["Part of La 5d lies far down, among the s bands, which pull its lower mark down to −11.0 eV, and can pull its centre too, which comes out at −2.92 eV, so neither is given as a value."]}, "run_times": {"this_property": ["Our DFT code, r²SCAN+rVV10 single point with density of states (8 atoms, 108 k-points, 1,176-point k-mesh for the density of states): 52 s on 16 vCPUs (Intel Xeon)."]}}